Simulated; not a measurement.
{"formula": "C18H18O2", "space_group": "P-1", "property": "spin–orbit splittings at the band edges", "method": {"name": "r²SCAN with spin–orbit coupling", "program": "dft", "known_error": "In our tests on 11 semiconductors with no atom heavier than tellurium, r²SCAN's split-off energies were typically 5% under the measured ones (in Carrier and Wei, arXiv:cond-mat/0403409), while its gaps are usually too narrow, and its spin splittings have had only one test against measurement (Sakano et al., arXiv:1205.3005)."}, "notes": ["The bands, and so the gap, were made self-consistent with spin–orbit coupling, with no atom moved.", "The crystal has an inversion, which with time reversal keeps every level twofold, so no band's spins are split.", "Coordinates of k are in the reciprocal axes of the conventional cell.", "The remaining notes are on the crystal's structure and ground state.", "In a crystal of molecules, the gap in r²SCAN+rVV10 was typically 35 to 45% narrower than by G₀W₀ in our tests."], "structure": {"cell": {"a": 5.681, "b": 7.368, "c": 8.149, "alpha": 94.88, "beta": 104.74, "gamma": 94.34}, "sites": [["C", "2i", 0.0112, 0.2168, 0.2317], ["C", "2i", 0.0376, 0.7562, 0.4814], ["C", "2i", 0.053, 0.2988, 0.7061], ["C", "2i", 0.1033, 0.2766, 0.4042], ["C", "2i", 0.2212, 0.8768, 0.8283], ["C", "2i", 0.2722, 0.8476, 0.5438], ["C", "2i", 0.3065, 0.3968, 0.7752], ["C", "2i", 0.3641, 0.9083, 0.7159], ["C", "2i", 0.3765, 0.4437, 0.9675], ["H", "2i", 0.1171, 0.2446, 0.142], ["H", "2i", 0.2346, 0.5166, 1.0053], ["H", "2i", 0.2849, 0.3492, 0.449], ["H", "2i", 0.2894, 0.9222, 0.9634], ["H", "2i", 0.3154, 0.5211, 0.7108], ["H", "2i", 0.3793, 0.8704, 0.4536], ["H", "2i", 0.3828, 0.3162, 0.0277], ["H", "2i", 0.4388, 0.3126, 0.7368], ["H", "2i", 0.4533, 0.0203, 0.2385], ["O", "2i", 0.0767, 0.7363, 0.1995]], "relaxed_in": "r²SCAN+rVV10", "starting_structure": "a measured one from the Crystallography Open Database"}, "values": {"r²SCAN_gap_without_the_coupling_eV": 3.21, "r²SCAN_gap_with_the_coupling_eV": 3.21, "valence_top_at": "zone-boundary point k = (0, 0.5, 0)", "conduction_bottom_at": "near k = (−0.54, 0.25, 0.17)", "valence_spin_splitting_meV": 0, "valence_spin_splitting_coefficient_α_eV_Å": 0, "conduction_spin_splitting_meV": 0, "conduction_spin_splitting_coefficient_α_eV_Å": 0}, "ground_state": {"method": "r²SCAN+rVV10", "program": "dft", "energy_above_hull_meV_per_atom": 152, "magnetic_order": "none"}, "notes_on_the_results": {"notes": ["Without the coupling, neither edge is a threefold level that lies clear of the other bands, so no split-off energy is given.", "The remaining notes are on the crystal's structure and ground state.", "Its volume ends 6% smaller than in the measured structure from which it began. The calculation leaves out thermal and zero-point expansion."]}, "run_times": {"this_property": ["r²SCAN single point, 2 runs (38 atoms): 4 s (36 k-points) and 10 s (140 k-points) on 16 vCPUs (AMD EPYC).", "r²SCAN single point with band energies, 2 runs (38 atoms, 36 k-points): 6 s (bands at 45 k-points) and 10 s (bands at 130 k-points) on 16 vCPUs (AMD EPYC).", "r²SCAN+SOC single point with band energies (38 atoms, 36 k-points, with a search for the band edges over many further k-points): 21 s on 16 vCPUs (AMD EPYC).", "Together these used 14 vCPU-minutes."]}}